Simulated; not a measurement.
{"formula": "HIO3", "space_group": "P2_12_12_1", "property": "electric field gradients and quadrupole couplings", "method": {"name": "r²SCAN+rVV10", "program": "dft", "known_error": "In our tests on 74 crystals, 83 quadrupole couplings of various elements lay typically 10% from the measured ones, and within 25% four times in five, though small ones can be far off."}, "notes": ["The gradients are for atoms at rest. Vzz is the tensor's principal value of largest size. A coupling is the size of eQVzz/h, for the isotope's tabulated quadrupole moment Q (Stone, IAEA, INDC(NDS)-0833, 2021). A site's number counts its element's sites in the structure's order.", "Spin–orbit coupling is left out, which can move the gradients at and beside I. In our tests it moved some heavy elements' by next to nothing, and Bi's in Bi₂Se₃ by over half.", "Our tests had no ²H. Where water or a CH₃, NH₃ or NH₄ group turns, a measured coupling is an average, and can be far smaller.", "The remaining notes are on the crystal's structure and ground state.", "The gap in r²SCAN+rVV10 is typically 20 to 30% too narrow, by our tests.", "With spin–orbit coupling a gap in r²SCAN+rVV10 is usually too narrow, so it needn't be nearer the real one than the gap without."], "caution": "Some of these results are doubtful; see the notes after them.", "values": {"sites": {"H": {"Vzz_1e21_V_per_m2": 2.96, "asymmetry": 0.16, "isotope": "2H", "quadrupole_coupling_size_MHz": 0.204, "highest_NQR_line_MHz": 0.161}, "I": {"Vzz_1e21_V_per_m2": -60.5, "asymmetry": 0.38, "Vzz_axis": "at 48° to its shortest bond (to O)", "isotope": "127I", "quadrupole_coupling_size_MHz": 1006, "highest_NQR_line_MHz": 294}, "O1": {"Vzz_1e21_V_per_m2": 15.3, "asymmetry": 0.41, "isotope": "17O", "quadrupole_coupling_size_MHz": 9.45, "highest_NQR_line_MHz": 2.75}, "O2": {"Vzz_1e21_V_per_m2": 15.1, "asymmetry": 0.28, "isotope": "17O", "quadrupole_coupling_size_MHz": 9.34, "highest_NQR_line_MHz": 2.76}, "O3": {"Vzz_1e21_V_per_m2": -13.7, "asymmetry": 0.86, "isotope": "17O", "quadrupole_coupling_size_MHz": 8.49, "highest_NQR_line_MHz": 2.3}}}, "structure": {"cell": {"a": 5.449, "b": 5.782, "c": 7.587}, "sites": [["H", "4a", 0.2411, 0.1755, 0.3678], ["I", "4a", 0.2102, 0.5916, 0.338], ["O", "4a", 0.0724, 0.9748, 0.2566], ["O", "4a", 0.1, 0.6657, 0.5538], ["O", "4a", 0.16, 0.6968, 0.9203]], "relaxed_in": "r²SCAN+rVV10", "starting_structure": "a measured one, of the deuterated compound, from the Crystallography Open Database"}, "ground_state": {"method": "r²SCAN+rVV10", "program": "dft", "energy_above_hull_meV_per_atom": 0, "magnetic_order": "none"}, "notes_on_the_results": {"notes": ["By Löwdin's projections, I's p orbital along the axis of Vzz holds 1.13 electrons, and the two across it 0.83 each on average. These counts move charge from anions to cations, so they compare only between sites with like neighbours, and to about 0.03 electron. In our tests such counts followed large changes of a gradient, but not always those of about 10%.", "Where the asymmetry is near 1, Vzz's sign and axis say little.", "The remaining notes are on the crystal's structure and ground state.", "Its volume ends 5% smaller than in the measured structure from which it began. The calculation leaves out thermal and zero-point expansion."]}, "run_times": {"this_property": ["r²SCAN+rVV10 single point with electric field gradients (20 atoms, 160 k-points): 9 s on 16 vCPUs (AMD EPYC).", "r²SCAN+rVV10 single point (20 atoms, 160 k-points): 13 s on 16 vCPUs (AMD EPYC).", "Together these used 5.9 vCPU-minutes."]}}